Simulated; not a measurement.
{"formula": "TcRu3", "space_group": "P6_3/mmc", "property": "electric field gradients and quadrupole couplings", "method": {"name": "r²SCAN", "program": "dft", "known_error": "In our tests on 74 crystals, 83 quadrupole couplings of various elements lay typically 10% from the measured ones, and within 25% four times in five, though small ones can be far off."}, "notes": ["The gradients are for atoms at rest. Vzz is the tensor's principal value of largest size. A coupling is the size of eQVzz/h, for the isotope's tabulated quadrupole moment Q (Stone, IAEA, INDC(NDS)-0833, 2021)."], "caution": "Some of these results are doubtful; see the notes after them.", "values": {"sites": {"Tc": {"Vzz_1e21_V_per_m2": -2.5, "asymmetry": 0.0, "isotope": "99Tc", "quadrupole_coupling_size_MHz": 7.81, "highest_NQR_line_MHz": 1.3}, "Ru": {"Vzz_1e21_V_per_m2": -2.24, "asymmetry": 0.13, "Vzz_axis": "along c", "isotope": "101Ru", "quadrupole_coupling_size_MHz": 25.0, "highest_NQR_line_MHz": 7.46}}}, "structure": {"cell": {"a": 5.428, "c": 4.277}, "sites": [["Tc", "2c", "1/3", "2/3", 0.25], ["Ru", "6h", 0.8325, 0.665, 0.25]], "relaxed_in": "r²SCAN", "starting_structure": "a calculated one from the Materials Project"}, "ground_state": {"method": "r²SCAN", "program": "dft", "energy_above_hull_meV_per_atom": 0, "magnetic_order": "none"}, "notes_on_the_results": {"notes": ["At Ru, a coarser mesh of k-points changes the gradient by 5%.", "By Löwdin's projections, Ru's d orbitals hold 7.21 electrons, and dxy + dx²−y² − (dxz + dyz)/2 − dz² is 0.00, with z along the axis of Vzz. These counts move charge from anions to cations, so they compare only between sites with like neighbours, and to about 0.03 electron. A positive imbalance makes Vzz more positive, but uneven p orbitals, which aren't counted, often outweigh it.", "At Tc, a coarser mesh of k-points may change the gradient by up to a quarter, or by 0.04 × 10²¹ V/m² where it is small."]}, "run_times": {"this_property": ["r²SCAN single point with electric field gradients (8 atoms, 4,275 k-points): 7 s on 16 vCPUs (AMD EPYC).", "r²SCAN single point with electric field gradients (8 atoms, 2,160 k-points): 38 s on 4 vCPUs (Intel Xeon).", "r²SCAN single point (8 atoms, 972 k-points): 38 s on 4 vCPUs (Intel Xeon).", "Together these used 6.9 vCPU-minutes."]}}